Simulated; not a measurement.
{"formula": "BaGa2O4", "space_group": "P6_322", "property": "dielectric response", "method": {"name": "r²SCAN perturbation theory, at 0 K", "program": "dft", "known_error": "In our tests against measurements, in r²SCAN, electronic permittivities of main-group and closed-shell compounds were typically 4% too high (65 crystals)."}, "notes": ["The indices and the reflectance, at normal incidence, hold well below the gap and above the vibrations, and the polarisability is by Clausius and Mossotti's relation. A single permittivity is a mean over directions, and the single index and the reflectance follow from the mean electronic permittivity. The principal indices are listed lowest first, and the birefringence is their spread.", "Tensors have x along a and y in the plane of a and b, and a Born tensor is that of the atom at its site's listed position, with a row for each direction of the field. An element's sites are numbered in the structure's order.", "The listed frequencies are harmonic, at Γ and transverse, with each degenerate set given once, and a negative one is imaginary. Stability away from Γ wasn't calculated.", "The remaining notes are on the crystal's structure and ground state.", "The gap in r²SCAN is typically 20 to 30% too narrow, by our tests."], "structure": {"cell": {"a": 5.311, "c": 9.127}, "sites": [["Ba", "2b", 0, 0, 0.25], ["Ga", "4f", "1/3", "2/3", 0.0502], ["O", "2c", "1/3", "2/3", 0.25], ["O", "6g", 0.3314, 0, 0]], "relaxed_in": "r²SCAN", "starting_structure": "a calculated one from the Open Quantum Materials Database"}, "values": {"static_permittivity": null, "electronic_permittivity": 3.21, "ionic_permittivity": null, "refractive_index": 1.79, "principal_refractive_indices": [1.78, 1.796, 1.796], "birefringence": 0.015, "reflectance_below_the_gap": 0.08, "electronic_polarisability_Å3_per_formula_unit": 11.3, "static_permittivity_tensor": null, "electronic_permittivity_tensor": [[3.22, 0, 0], [0, 3.22, 0], [0, 0, 3.17]], "born_charges_e": [{"site": "Ba", "mean": 2.65, "tensor": [[2.43, 0, 0], [0, 2.43, 0], [0, 0, 3.08]]}, {"site": "Ga", "mean": 2.67, "tensor": [[2.72, 0.23, 0], [-0.23, 2.72, 0], [0, 0, 2.56]]}, {"site": "O1", "mean": -2.05, "tensor": [[-1.57, 0, 0], [0, -1.57, 0], [0, 0, -3.02]]}, {"site": "O2", "mean": -1.98, "tensor": [[-1.78, 0, 0], [0, -2.42, 0.38], [0, 0.51, -1.73]]}], "infrared_active_frequencies_cm-1": [-78, 93, 108, 253, 271, 277, 487, 693, 704, 850], "permittivity_that_each_adds": null, "other_optical_frequencies_cm-1": [43, 74, 122, 133, 178, 217, 241, 266, 300, 393, 443, 465, 492, 705, 758, 874], "highest_polar_longitudinal_frequency_cm-1": 881}, "ground_state": {"method": "r²SCAN", "program": "dft", "energy_above_hull_meV_per_atom": 29, "magnetic_order": "none"}, "notes_on_the_results": {"notes": ["The static permittivity is too unsure to count as a result. A vibration at Γ is imaginary, at 78i cm⁻¹, so in r²SCAN the crystal would distort, unless zero-point motion or heat holds it. The ions' response holds only at a minimum. Moving the atoms along the vibration at 78i cm⁻¹ would lower the space group to C2, or further, depending on how its components are combined. From the electrons and the real vibrations alone, the static permittivity would be 7.86 in the plane of a and b and 13.7 along c, with a mean of 9.80. That leaves out a polar vibration that came out imaginary or at zero, so a real crystal's value may be far higher for a field along that vibration's dipole.", "The lowest optical vibration's kinetic energy is 95% O, and the highest one's 93% O.", "By site, the lowest vibration's kinetic energy is 59% O1 and 36% O2.", "The remaining notes are on the crystal's structure and ground state.", "The crystal lies 29 meV per atom above another structure of this formula, one built by analogy with a form of BaFe₂O₄, in space group Cmc2_1."]}, "run_times": {"this_property": ["r²SCAN DFPT Γ-point phonons, permittivity and Born charges with their ground state (14 atoms, 75 k-points, further k-points of its own for the field's response): 34 s on 16 vCPUs (AMD EPYC)."]}}